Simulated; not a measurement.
{"material": "amorphous SiO₂/largely crystalline HfO₂ with an oxide layer of 50% Sc and 50% Tc", "family": "dipole layers between amorphous silica and largely crystalline hafnia", "design": {"dopant": "Sc", "codopant": "Tc", "share": 50}, "added_cations_1e14_per_cm2": {"Sc": 3.63, "Tc": 3.63}, "method": "Learned potentials made this structure. NEP89 quenched the two films, and PET-MAD relaxed them, and then, with every mass set to 25 u, melted the middle of the stack at 5000 K, held it at 3200 K for 4.5 ps, cooled it to 1400 K in 9 ps and then to 100 K, and relaxed it. r²SCAN at 500 eV (PAW, Γ point, dipole correction) then relaxed it for up to 12 steps, towards 0.12 eV/Å. Atoms tagged 0 stayed where the potentials put them, and those tagged 2 moved as one body. The undoped stacks' and crystalline oxides' values were calculated beforehand in the DFT code, with the same PAW files. A threshold shift is the vacuum step of a blank, which is the same stack with a layer of HfO₂, less this stack's. In trials with Tc alone, no chain of bonds joined the silica to the hafnia in 8 of 11 cells. The shift of such a cell is that of two separate faces with the oxide between them, and not of a bonded gate stack.", "check_against_measurements": "This method missed its check: for six elements, differences between mean shifts were 0.32 V off, where 0.25 was allowed and predicting no change gives 0.44. That supports a large change's direction, and not its size. The other quantities are unchecked. Measured with Sc alone, in other stacks: −0.05 V for a whole film of its oxide, with fixed charge taken out (Adachi et al., ECS Transactions 11(4), 157, 2007). No measured shift was compared for Tc.", "limits": "There is no silicon channel, gate metal or fixed charge, and the layer was put at the interface by hand. The potentials have no explicit long-range electrostatics. PET-MAD's energies favour large dipoles more than r²SCAN's do, so it probably exaggerates differences between layers. The slab's free faces can set its gap. The melt's height is fixed by an assumed volume for each oxide, which the added thickness mostly repeats.", "note": "This is one small glass. Its step scatters from glass to glass by 0.6 to 1.2 V, depending on the layer, so only the mean of many is a prediction. A state's shares are as the DFT code divides it among the atoms, and another division would give other shares.", "zero_of_the_shifts": "The blank only adds HfO₂ to HfO₂, which should shift nothing, yet its vacuum step lies 0.26 ± 0.05 V from that of the stack with no layer, for an unknown cause. So the zero of these shifts is unsure by about that much, and those from the blank were mostly more negative than the measured ones. This layer's mean shift is negative from the blank and positive from the stack with no layer, so the calculation doesn't show which way it moves a threshold.", "threshold_shift_of_all_cells_V": {"mean": -0.241, "standard_error": 0.084, "cells": 105, "mean_from_the_stack_with_no_layer": 0.039}, "r2SCAN": {"vacuum_step_hafnia_less_silica_eV": -0.907, "slab_gap_eV": 0.875, "highest_filled_state_shares": {"O": 0.95, "Si": 0.0, "Hf": 0.05, "Tc": 0.0, "Sc": 0.0}, "lowest_empty_state_shares": {"O": 0.48, "Si": 0.01, "Hf": 0.02, "Tc": 0.49, "Sc": 0.01}, "threshold_shift_V": -0.51, "largest_force_left_eV_per_angstrom": 0.09, "dopants": {"Sc": {"effective_coordination_number": 4.63, "oxygen_bond_angstrom": 2.027, "share_of_its_oxygens_on_Si": 0.47, "share_of_its_oxygens_on_Hf": 0.26}, "Tc": {"effective_coordination_number": 3.96, "oxygen_bond_angstrom": 1.724, "share_of_its_oxygens_on_Si": 0.12, "share_of_its_oxygens_on_Hf": 0.12}}, "Si_O_Si_bridges": 42, "oxygens_on_one_Si": 12, "O_O_bonds": 0}, "structure_from_the_learned_potentials": {"cell_angstrom": [10.5, 10.5, 31.0], "elements": "O O O O O O Si O O O O O Si Si O O Si O O Si O O Si Si O O O Si O Si Si O O O O O Si O O O Si O O Si Si Si O Si Si Si Si Si O O Si Si O O O O O Si O O Si O O O O O O O Hf O Hf Hf O Hf Hf Hf O Hf O O O O O O O Hf Hf O Hf Hf O O O O Hf O O O Hf O O O O Hf O O O O O Hf O O O Hf Hf Hf O Hf O O O Hf Hf O O O O O O O O O O Hf Hf O O O Hf O Tc O O O O O O Sc O O Tc Sc Sc O Tc O O Sc O O Tc O O O O O O O", "tags": "1101110100001111010000111111010101100110101000101111100111111001100000012111212122221221212121112122112121121112211121111222212211221222212111221111111111111111111111111111", "positions_angstrom": [[8.7, 3.685, 11.212], [10.221, 8.027, 17.1], [5.738, 10.232, 6.523], [6.726, 9.608, 12.927], [10.282, 4.714, 20.819], [4.463, 1.354, 10.862], [6.43, 6.566, 7.752], [10.123, 5.751, 11.385], [1.25, 0.537, 7.636], [0.655, 1.933, 5.516], [3.642, 8.702, 6.962], [6.142, 5.999, 9.273], [9.183, 7.881, 15.859], [5.171, 6.839, 10.253], [10.048, 1.354, 9.326], [3.202, 9.325, 13.132], [0.728, 7.141, 8.152], [2.237, 1.843, 9.67], [9.621, 7.134, 5.606], [8.644, 1.46, 8.491], [10.139, 5.967, 7.91], [3.02, 0.403, 5.843], [3.096, 5.064, 11.383], [7.728, 0.329, 13.26], [10.422, 7.176, 19.756], [7.608, 1.464, 12.123], [9.271, 10.348, 13.317], [9.793, 8.838, 12.999], [0.461, 9.756, 5.411], [7.018, 8.075, 12.405], [0.999, 1.764, 8.673], [4.536, 5.741, 11.244], [2.16, 6.698, 7.5], [0.925, 7.32, 9.755], [6.049, 3.332, 11.351], [4.944, 6.432, 7.037], [1.363, 0.512, 6.02], [7.599, 2.252, 9.46], [6.732, 6.945, 13.474], [7.773, 0.113, 8.265], [3.392, 0.7, 9.851], [8.379, 9.39, 6.094], [8.88, 4.749, 13.584], [7.14, 9.61, 7.151], [4.124, 10.233, 6.901], [3.674, 7.267, 7.672], [4.911, 2.037, 13.429], [10.28, 2.947, 6.501], [1.067, 6.123, 10.83], [0.752, 7.589, 18.27], [2.021, 9.919, 12.085], [7.504, 2.667, 11.019], [1.435, 6.12, 18.194], [0.056, 8.493, 7.557], [9.87, 8.713, 6.104], [4.757, 2.545, 11.925], [7.346, 0.92, 14.769], [0.729, 8.94, 12.233], [2.129, 6.19, 12.118], [8.649, 8.134, 12.078], [2.599, 4.273, 14.676], [9.252, 5.818, 6.554], [8.962, 2.128, 7.039], [6.048, 7.912, 11.08], [9.681, 4.431, 12.252], [9.746, 4.379, 5.91], [3.961, 7.389, 9.267], [6.796, 8.162, 7.815], [7.65, 5.815, 6.959], [4.055, 0.388, 8.394], [0.745, 3.134, 7.816], [2.693, 9.914, 10.593], [5.214, 6.673, 24.059], [7.32, 4.698, 21.038], [5.091, 0.225, 19.472], [1.6, 5.605, 20.125], [5.214, 2.789, 25.532], [6.878, 8.531, 21.456], [3.464, 4.085, 25.162], [3.343, 8.026, 21.482], [1.714, 2.789, 25.535], [6.966, 9.336, 25.16], [10.464, 0.306, 23.774], [6.964, 2.835, 23.578], [10.079, 9.646, 19.764], [5.217, 8.041, 25.53], [5.214, 10.481, 25.584], [0.99, 0.692, 17.454], [3.462, 2.834, 23.578], [7.459, 3.721, 17.959], [3.464, 9.335, 25.16], [3.198, 0.85, 19.843], [6.962, 4.085, 25.162], [0.236, 2.842, 21.416], [5.828, 9.656, 17.791], [2.134, 3.751, 20.597], [3.464, 0.307, 23.77], [0.7, 2.305, 15.178], [8.712, 6.671, 24.06], [10.468, 8.086, 23.574], [1.6, 6.776, 21.871], [4.816, 9.237, 20.844], [10.465, 9.333, 25.161], [8.162, 0.336, 17.83], [3.466, 5.558, 23.773], [3.529, 6.443, 20.147], [6.925, 10.269, 20.202], [1.714, 6.671, 24.058], [5.914, 4.734, 18.639], [5.312, 2.158, 19.748], [8.787, 7.056, 21.922], [8.715, 8.04, 25.531], [8.714, 10.482, 25.589], [6.695, 2.791, 21.258], [9.374, 2.596, 17.242], [3.417, 3.57, 12.01], [10.465, 2.833, 23.58], [8.784, 0.593, 20.195], [10.356, 8.461, 21.464], [3.584, 2.416, 21.237], [1.752, 9.3, 21.314], [5.216, 1.422, 24.06], [3.466, 8.084, 23.576], [1.714, 5.231, 25.585], [5.214, 5.231, 25.587], [8.69, 5.878, 20.188], [1.714, 1.421, 24.062], [8.716, 2.79, 25.535], [3.107, 0.84, 15.166], [5.247, 1.447, 22.032], [8.711, 5.231, 25.588], [6.963, 5.557, 23.772], [2.048, 4.946, 10.123], [6.968, 8.086, 23.575], [1.714, 8.04, 25.529], [6.967, 0.309, 23.772], [1.715, 10.48, 25.588], [5.449, 5.643, 20.319], [10.463, 4.085, 25.164], [1.773, 1.668, 22.012], [7.994, 9.071, 15.929], [6.994, 7.167, 19.993], [8.716, 1.422, 24.063], [10.462, 5.557, 23.774], [0.518, 2.258, 16.894], [0.51, 3.564, 12.515], [7.804, 2.379, 19.52], [8.72, 5.085, 18.407], [2.636, 8.806, 15.908], [4.017, 5.518, 16.734], [5.216, 9.586, 15.261], [7.456, 5.486, 14.616], [1.76, 0.901, 12.582], [5.374, 4.586, 14.456], [6.979, 10.436, 16.673], [1.422, 10.449, 19.493], [1.839, 2.63, 13.433], [5.923, 1.455, 16.774], [3.558, 9.731, 14.869], [0.071, 1.655, 19.872], [1.841, 8.712, 18.605], [6.029, 2.494, 15.031], [1.512, 3.41, 17.6], [8.737, 1.883, 21.855], [3.9, 5.35, 15.071], [8.681, 9.609, 21.79], [7.195, 3.795, 15.965], [4.905, 4.033, 21.391], [3.756, 6.87, 14.374], [5.283, 7.025, 21.988], [9.977, 8.108, 14.449], [8.378, 6.534, 15.955]]}, "structure_after_r2SCAN": {"cell_angstrom": [10.5, 10.5, 31.0], "elements": "O O O O O O Si O O O O O Si Si O O Si O O Si O O Si Si O O O Si O Si Si O O O O O Si O O O Si O O Si Si Si O Si Si Si Si Si O O Si Si O O O O O Si O O Si O O O O O O O Hf O Hf Hf O Hf Hf Hf O Hf O O O O O O O Hf Hf O Hf Hf O O O O Hf O O O Hf O O O O Hf O O O O O Hf O O O Hf Hf Hf O Hf O O O Hf Hf O O O O O O O O O O Hf Hf O O O Hf O Tc O O O O O O Sc O O Tc Sc Sc O Tc O O Sc O O Tc O O O O O O O", "tags": "1101110100001111010000111111010101100110101000101111100111111001100000012111212122221221212121112122112121121112211121111222212211221222212111221111111111111111111111111111", "positions_angstrom": [[8.413, 4.069, 11.014], [10.129, 8.421, 17.048], [5.738, 10.232, 6.523], [6.66, 9.878, 12.717], [10.317, 5.211, 20.754], [4.397, 1.285, 10.902], [6.43, 6.566, 7.752], [10.058, 5.941, 11.414], [1.25, 0.537, 7.636], [0.655, 1.933, 5.516], [3.642, 8.702, 6.962], [6.142, 5.999, 9.273], [9.115, 8.157, 15.82], [5.157, 6.836, 10.244], [10.046, 1.36, 9.331], [3.092, 9.434, 13.094], [0.728, 7.141, 8.152], [2.246, 1.867, 9.65], [9.621, 7.134, 5.606], [8.644, 1.46, 8.491], [10.139, 5.967, 7.91], [3.02, 0.403, 5.843], [3.031, 5.082, 11.32], [7.686, 0.557, 13.132], [10.44, 7.652, 19.669], [7.615, 1.801, 12.11], [9.21, 10.526, 13.132], [9.699, 8.993, 12.916], [0.461, 9.756, 5.411], [6.903, 8.286, 12.37], [0.999, 1.764, 8.673], [4.483, 5.741, 11.216], [2.16, 6.698, 7.5], [0.921, 7.373, 9.745], [5.86, 3.377, 11.113], [4.944, 6.432, 7.037], [1.363, 0.512, 6.02], [7.591, 2.293, 9.403], [6.546, 7.299, 13.556], [7.773, 0.113, 8.265], [3.36, 0.687, 9.83], [8.379, 9.39, 6.094], [8.58, 4.928, 13.459], [7.14, 9.61, 7.151], [4.124, 10.233, 6.901], [3.674, 7.267, 7.672], [4.949, 2.17, 13.349], [10.28, 2.947, 6.501], [1.016, 6.187, 10.833], [0.74, 8.049, 18.178], [1.92, 9.988, 12.008], [7.386, 2.865, 10.888], [1.443, 6.588, 18.101], [0.056, 8.493, 7.557], [9.87, 8.713, 6.104], [4.662, 2.576, 11.84], [7.345, 1.098, 14.662], [0.636, 9.004, 12.158], [2.094, 6.198, 12.105], [8.533, 8.238, 12.074], [2.461, 4.315, 14.473], [9.252, 5.818, 6.554], [8.962, 2.128, 7.039], [5.982, 7.958, 11.053], [9.43, 4.623, 12.144], [9.746, 4.379, 5.91], [3.961, 7.389, 9.267], [6.796, 8.162, 7.815], [7.65, 5.815, 6.959], [4.055, 0.388, 8.394], [0.745, 3.134, 7.816], [2.608, 9.912, 10.53], [5.242, 7.163, 23.963], [7.349, 5.174, 20.939], [5.127, 0.717, 19.469], [1.634, 6.088, 20.032], [5.242, 3.279, 25.436], [6.933, 8.975, 21.363], [3.492, 4.575, 25.066], [3.378, 8.503, 21.402], [1.742, 3.28, 25.439], [6.993, 9.826, 25.064], [10.492, 0.796, 23.678], [6.992, 3.325, 23.482], [10.095, 10.121, 19.697], [5.244, 8.531, 25.434], [5.242, 10.971, 25.488], [0.922, 1.09, 17.38], [3.49, 3.324, 23.482], [7.463, 4.174, 17.914], [3.492, 9.826, 25.064], [3.228, 1.313, 19.772], [6.99, 4.575, 25.066], [0.262, 3.331, 21.321], [5.792, 9.967, 17.766], [2.156, 4.225, 20.454], [3.492, 0.797, 23.674], [0.454, 2.41, 14.98], [8.74, 7.161, 23.964], [10.496, 8.576, 23.478], [1.634, 7.261, 21.778], [4.863, 9.732, 20.831], [10.492, 9.823, 25.065], [8.091, 0.711, 17.593], [3.493, 6.048, 23.677], [3.558, 6.939, 20.048], [6.993, 10.663, 20.036], [1.742, 7.161, 23.962], [5.944, 5.256, 18.529], [5.367, 2.645, 19.617], [8.79, 7.554, 21.815], [8.742, 8.53, 25.435], [8.742, 10.972, 25.493], [6.722, 3.286, 21.183], [9.29, 2.973, 17.125], [3.293, 3.564, 11.914], [10.493, 3.323, 23.484], [8.811, 1.062, 20.158], [10.387, 8.942, 21.386], [3.591, 2.914, 21.141], [1.787, 9.768, 21.204], [5.243, 1.912, 23.964], [3.493, 8.574, 23.48], [1.742, 5.721, 25.489], [5.242, 5.721, 25.491], [8.723, 6.349, 20.088], [1.742, 1.911, 23.966], [8.743, 3.281, 25.439], [2.994, 1.03, 15.013], [5.269, 1.908, 21.896], [8.738, 5.721, 25.492], [6.991, 6.047, 23.676], [1.943, 4.986, 10.096], [6.996, 8.576, 23.479], [1.742, 8.53, 25.433], [6.994, 0.799, 23.676], [1.743, 10.971, 25.492], [5.472, 6.126, 20.22], [10.491, 4.575, 25.068], [1.798, 2.164, 21.912], [7.825, 9.286, 15.879], [7.027, 7.631, 19.878], [8.744, 1.913, 23.967], [10.49, 6.048, 23.678], [0.407, 2.588, 16.705], [0.164, 3.619, 12.384], [7.827, 2.821, 19.438], [8.769, 5.502, 18.33], [2.555, 9.025, 15.866], [3.848, 5.348, 16.663], [5.135, 9.784, 15.192], [7.3, 5.79, 14.598], [1.641, 0.981, 12.453], [5.242, 4.768, 14.314], [6.864, 10.673, 16.572], [1.437, 10.929, 19.421], [1.569, 2.741, 13.255], [5.817, 1.662, 16.52], [3.47, 9.922, 14.802], [0.084, 2.131, 19.786], [1.806, 9.199, 18.476], [6.116, 2.763, 14.845], [1.436, 3.805, 17.209], [8.764, 2.38, 21.774], [3.723, 5.388, 14.996], [8.713, 10.107, 21.739], [7.088, 4.114, 15.931], [4.931, 4.511, 21.286], [3.521, 6.974, 14.488], [5.324, 7.494, 21.883], [9.889, 8.379, 14.413], [8.33, 6.8, 15.905]]}, "run_times": ["melt and quench of 2 cells with the learned potential PET-MAD, 64 runs (172 atoms): 2,296 to 7,483 s each on 4 vCPUs (AMD EPYC, Intel Xeon).", "r²SCAN relaxation, 128 runs (172 atoms): 174 to 1,281 s each on 16 vCPUs (AMD EPYC, Intel Xeon).", "HSE06 single point, 4 runs (172 atoms): 741 to 2,002 s each on 16 vCPUs (AMD EPYC, Intel Xeon)."]}